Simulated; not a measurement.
{"formula": "VCl2", "space_group": "P-3m1", "property": "relaxed structure and ground state", "method": {"name": "r²SCAN+D4", "program": "dft", "in_general": "The crystal is relaxed with density functional theory in a plane-wave PAW code, using r²SCAN+D4, with spin. That is r²SCAN, a meta-GGA functional, with the D4 correction for dispersion forces. DFT starts from a learned potential's guess (PET-MAD or PET-OMat) where that lies near the starting structure, and from the starting structure too where the guess goes far. A few collinear magnetic orders are tried wherever a moment survives, and the relaxation keeps the starting symmetry unless such an order lowers it. All this is at 0 K, for perfectly ordered crystals, without zero-point energy, spin–orbit coupling or a Hubbard U. D4 adds an attraction between pairs of atoms, whose strength goes by their elements, their numbers of neighbours and their estimated charges, and a term for triples. For many elements the pairs' strength can change abruptly with the number of neighbours, which put steps of up to 40 meV per atom in the energies of their measured crystals as we scaled the cells. Such steps turned up with Be, Na, Mg, K, Ca, Cr, Mn, Fe, Co, Ni, Rb, Sr, Tc, Ru, Pd, In, Sn, Cs, Ba, Eu, Re, Os, Tl and Pb, though seldom with some of them. Smaller ones, of up to about 7 meV per atom, also turned up with some of the other elements, most often Mo and W."}, "caution": "Some of these results are doubtful; see the notes after them.", "structure": {"cell": {"a": 3.555, "c": 5.899}, "sites": [["V", "1a", 0, 0, 0], ["Cl", "2d", "1/3", "2/3", 0.2357]], "relaxed_in": "r²SCAN+D4", "starting_structure": "a calculated one from the Materials Project", "before_relaxation": {"space_group": "P-3m1", "cell": {"a": 3.639, "c": 6.091}, "sites": [["V", "1a", 0, 0, 0], ["Cl", "2d", "1/3", "2/3", 0.2217]]}}, "values": {"volume_Å3_per_atom": 21.52, "density_g_per_cm3": 3.13, "formation_energy_eV_per_atom": -1.763, "band_gap_eV": 2.52, "least_direct_gap_eV": 2.52, "magnetic_order": "antiferromagnetic", "net_spin_moment_μB_per_formula_unit": 0.0, "largest_atomic_spin_moment_μB": 2.43}, "measured": ["Measured at an unlisted temperature: a = 3.600 Å and c = 5.830 Å (Acta Chemica Scandinavica 13, 2146, 1959; COD 1528165). The relaxed volume is 1.3% smaller. Only the cell is compared, since that entry's coordinates are uncertain."], "notes_on_the_results": {"notes": ["Relaxed VCl₂: space group P-3m1, 3 atoms in the primitive cell, 21.52 Å³ per atom, 3.13 g/cm³", "Neighbours: V has 6 Cl at 2.48 Å [VCl₆ octahedron]. Cl has 3 V at 2.48 Å. The shortest V–V distance is 3.55 Å.", "The strongest bonds, judged by their lengths, form layers, and the shortest contact between those is Cl–Cl at 3.73 Å.", "Formation energy: −1.763 eV per atom, from bcc V (space group Im-3m) and Cl₂ molecules.", "Magnetism: antiferromagnetic, with no net moment. Spins are opposed in 2/3 of the V–V pairs at 3.55 Å. The moments within atomic spheres, whose radii are about 0.4 of each atom's shortest bond and so grow with it, are V ±2.43 μB.", "This is the lowest state found from nine collinear starts. On the structure relaxed from parallel spins, rougher runs with fewer k-points give the states these energies in meV per V, by the share of V–V pairs that are opposed: this order (2/3 at 3.63 Å, all at 5.78 Å and 1/3 at 6.28 Å), −33; 2/3 at 3.63 Å, half at 5.78 Å and 1/3 at 6.28 Å, −33; 2/3 at 3.63 Å, none at 5.78 Å and 1/3 at 6.28 Å, −33; 2/3 at 3.63 Å, all at 5.78 Å and 2/3 at 6.28 Å, −33; parallel, 0. With each relaxed and with the full k-points, this state lies 52 meV per V below parallel spins. The list leaves out further states, from −32 up.", "By our own fit to the orders' energies, the V–V pairs at 3.63 Å favour opposed spins, yet this order has 1/3 of them parallel. So a non-collinear order, which this search leaves out, is likely to be lower on the undistorted crystal, although this order's distortion can make up for that.", "This order strains the crystal by up to 0.9% and shifts atoms by up to 0.05 Å, which is averaged out in the structure above.", "Band gap (r²SCAN+D4): 2.52 eV, direct. That is in the zone of the magnetic cell, which is 4 times as large as the crystal's primitive cell and folds its bands."]}, "run_times": {"this_calculation": ["r²SCAN+D4 single point, 11 runs: from 5 s (3 atoms, 196 k-points, spin-polarised) to 14 s (12 atoms, 48 k-points, spin-polarised, light settings) on 4 vCPUs (Intel Xeon), summing to 86 s.", "r²SCAN+D4 single point (12 atoms, 48 k-points, spin-polarised, light settings): 5 s on 16 vCPUs (Intel Xeon).", "r²SCAN+D4 relaxation, 4 runs (spin-polarised): from 6 s (3 atoms, 196 k-points, 2 steps) to 21 s (6 atoms, 64 k-points, 8 steps) on 4 vCPUs (Intel Xeon), summing to 46 s.", "r²SCAN+D4 relaxation, 3 runs (spin-polarised): from 8 s (12 atoms, 36 k-points, 6 steps) to 23 s (12 atoms, 288 k-points, 2 steps) on 16 vCPUs (Intel Xeon), summing to 41 s.", "r²SCAN+D4 single point with band energies, 3 runs (12 atoms, 288 k-points, spin-polarised): from 13 s (bands at 15 k-points) to 27 s (bands at 75 k-points) on 16 vCPUs (Intel Xeon), summing to 55 s.", "Together these used 36 vCPU-minutes."]}}